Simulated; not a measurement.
{"formula": "Sr2NiSi2", "space_group": "C2/m", "property": "optical response and colour of a metal", "method": {"name": "r²SCAN", "program": "dft", "known_error": "In our tests on 21 metals, its reflectance near 633 nm missed the measured one by 4 percentage points in the median, but by 19 to 28 in copper, TiN and AuAl₂, and in an earlier test by 38 in VN."}, "notes": ["The spectrum is that of independent particles, without local fields or spin–orbit coupling. The free electrons' damping isn't calculated, but taken as 0.1 eV. The transitions between bands are smeared by 0.1 eV, and their lifetimes, which would smooth peaks and dips, are left out.", "A reflectance is a flat surface's at normal incidence, and the colour is that of its mirror reflection in daylight. They and ε are means over polarisations. The film is free-standing and has that mean ε, and the sunlight is AM1.5G. The sphere is far smaller than the wavelength, and a value for a range is a mean over photon energy.", "The lowest plasmon is taken as the first energy at which ε₁ rises through zero with an ε₂ under 2, or under 5 if that zero is sharp. The strongest peak of energy loss can lie far higher. Over 8 eV ε₁ often grazes zero, so the plasmon can be many eV wide, and another zero could have counted. Its energy hasn't been tested against measurement."], "caution": "The crystal's structure or ground state is in some doubt; see the notes after the results.", "values": {"unscreened_plasma_energy_of_free_electrons_eV": 3.31, "least_unscreened_plasma_energy_over_polarisations_eV": 1.73, "polarisation_of_plasmon_and_onset": "in the direction in which the crystal conducts best", "lowest_plasmon_eV": 12.77, "interband_onset_eV": null, "reflectance_percent": {"450 nm": 36, "550 nm": 39, "633 nm": 43, "650 nm": 43}, "permittivity_at_633_nm": {"ε1": 1.6, "ε2": 10}, "interband_ε2": {"0.5 eV": 33, "0.75 eV": 17, "1 eV": 13, "1.25 eV": 11, "1.5 eV": 11, "2 eV": 10, "3 eV": 8.0, "5 eV": 6.3}, "colour_CIELAB": {"L*": 69, "a*": 2, "b*": 4, "C*": 5}, "sunlight_absorbed_by_an_opaque_piece_percent": 53, "daylight_through_a_10_nm_film_percent": 42, "width_of_hyperbolic_range_eV": 0.0, "absorption_of_a_small_sphere_in_water_um2_per_um3": {"400 to 700 nm": 21, "700 to 1350 nm": 9.4}, "mean_interband_ε2_from_800_to_2500_nm": 15}, "structure": {"cell": {"a": 11.781, "b": 4.192, "c": 10.67, "beta": 117.74}, "sites": [["Sr", "4i", -0.0066, 0, 0.3362], ["Sr", "4i", 0.1918, 0, 0.1104], ["Ni", "4i", 0.3013, 0, 0.6623], ["Si", "4i", 0.2893, 0, 0.4396], ["Si", "4i", 0.501, 0, 0.1153]], "relaxed_in": "r²SCAN", "starting_structure": "a guess, made by putting other elements into a structure that a learned potential had relaxed, and scaling its cell"}, "ground_state": {"method": "r²SCAN", "program": "dft", "energy_above_hull_meV_per_atom": 113, "magnetic_order": "none"}, "notes_on_the_results": {"notes": ["The free electrons' plasma energy is 3.31 eV (4.1 along b, 3.7 at 39° from c and 1.7 at 11° from a). The plasmon is given for light polarised in the direction in which the crystal conducts best. That polarisation's ε₁ first rises through zero at 2.34 eV, but with an ε₂ of 7.5 that is too damped to count as a plasmon. The lowest zero that is sharp, or has little loss, is the plasmon at 12.77 eV.", "For light polarised in the direction in which the crystal conducts best, the ε₂ of the transitions between bands is already over 1 at 0.3 eV, the lowest energy that is looked at, so no onset is given. A clear window, in which it stays under 1 just above the plasmon, is looked for only where the plasmon lies under 5 eV.", "At 633 nm, by axis, ε is −3.1 + 10i along b, −0.67 + 11i at 47° from c and 8.5 + 10i at 19° from a. Depending on the polarisation, the reflectance runs from 37 to 50%, a contrast of 13 points.", "The absorption of a small sphere of it in water has no strong, clear peak between 0.5 and 5 eV, but rises to 64 μm² per μm³ by 5 eV. The sphere's plasmon needs ε₁ near −3.5 and a small ε₂.", "From 3.20 eV to 6.05 eV, ε₁ is negative for one polarisation and positive for another, and that is the widest of several such stretches. But to count as hyperbolic it has to be larger in size than ε₂ in both, and no such range is 0.05 eV wide. Within that stretch it comes nearest at 4.89 eV, where ε is −1.5 + 7.8i at 15° from a and 1.0 + 5.3i along b.", "The remaining notes are on the crystal's structure and ground state.", "The crystal's relaxation moved far from the starting structure."]}, "run_times": {"this_property": ["r²SCAN single point with independent-particle optics (10 atoms, 288 k-points, 144 bands, k·p interpolation between the k-points): 89 s on 16 vCPUs (Intel Xeon)."]}}